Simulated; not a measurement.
{"formula": "NbSe2", "space_group": "P6_3mc", "property": "relaxed structure and formation energy", "method": {"name": "r²SCAN+rVV10", "program": "dft", "known_error": "On layered crystals in our tests, it missed measured formation enthalpies by 0.08 eV per atom and volumes by 1.9% on average. Its competing phases and elements may have used any of our builds. Put on one zero, their energies agreed within 0.13 meV per atom in nine of ten, but about one magnetic run in fifty ended in another state."}, "notes": ["A learned potential took the relaxation's first steps, and DFT finished it. No distortion of lower symmetry was looked for, except any that an order of spins or orbitals brings, so the crystal may be unstable against one.", "The hull is built from a list of measured and predicted phases of these elements, in the same method. Most of those were relaxed by a learned potential and then loosely by DFT, which in a few left the potential's cell as it was.", "In our tests the cohesive energies of 22 transition metals missed by 0.4 eV per atom on average, and a compound carries its elements' errors in proportion.", "The states at the Fermi level are averaged over about 0.1 eV.", "A label such as Nb1 counts that element's sites, in the structure's order.", "The formation energy is relative to bcc Nb and trigonal Se.", "r²SCAN+rVV10 can give a metal moments that are too large, or that the real one lacks, and can choose the wrong order."], "caution": "Some of these results are doubtful; see the notes after them.", "structure": {"cell": {"a": 3.474, "c": 25.715}, "sites": [["Nb", "2b", "1/3", "2/3", 0], ["Nb", "2b", "1/3", "2/3", 0.2487], ["Se", "2a", 0, 0, 0.0646], ["Se", "2a", 0, 0, 0.435], ["Se", "2b", "1/3", "2/3", 0.684], ["Se", "2b", "1/3", "2/3", 0.8137]], "relaxed_in": "r²SCAN+rVV10", "before_relaxation": {"source": "a calculated one from the Alexandria database", "space_group": "C222_1", "cell": {"a": 3.479, "b": 6.02, "c": 27.069}, "sites": [["Nb", "8c", 0.238, 0.0001, 0.1226], ["Se", "8c", 0.2382, 0.3334, 0.815], ["Se", "8c", 0.2379, 0.3332, 0.9395]]}}, "values": {"formation_energy_eV_per_atom": -1.008, "energy_above_hull_meV_per_atom": 0, "cohesive_energy_eV_per_atom": 5.07, "band_gap_eV": 0.0, "states_at_fermi_level_per_eV_per_atom": 0.34, "unenhanced_sommerfeld_coefficient_mJ_per_K2_per_mol_of_atoms": 0.81, "density_g_per_cm3": 6.2, "volume_Å3_per_atom": 22.4, "magnetic_order": "ferromagnetic", "kind_of_order_is_decided_in_this_method": false, "net_moment_μB_per_formula_unit": 0.88, "dimensions_of_bonding": 2, "is_polar": true, "nearest_neighbours_Å": {"Nb–Se": 2.6}, "neighbours": {"Nb1": "6 Se (3 at 2.60 and 3 at 2.61 Å) and 6 Nb at 3.47 Å [NbSe₆ trigonal prism]", "Nb2": "6 Se at 2.61 Å and 6 Nb at 3.47 Å [NbSe₆ trigonal prism]", "Se1": "3 Nb at 2.60 Å", "Se2": "3 Nb at 2.61 Å", "Se3": "3 Nb at 2.61 Å", "Se4": "3 Nb at 2.61 Å"}, "lowest_mixture_of_other_formulas": [{"formula": "Nb7Se12", "space_group": "C2/m", "share_of_atoms": 0.704, "formation_energy_eV_per_atom": -1.029, "structure_is_by_analogy": true}, {"formula": "NbSe3", "space_group": "P2_1/m", "share_of_atoms": 0.296, "formation_energy_eV_per_atom": -0.801, "structure_is_from": "the Materials Project"}], "energy_above_that_mixture_meV_per_atom": -47}, "measured": ["Measured on NbSe2 (P63/mmc): Sommerfeld coefficient 6.36 mJ/(K² mol of atoms) (from 0.6 to 10 K, by relaxation calorimetry, on a single crystal).", "Measured on NbSe2 (P63/mmc): Sommerfeld coefficient 6.83 mJ/(K²·mol of atoms).", "Measured on NbSe2 (2H, P63/mmc): Sommerfeld coefficient 6.17 mJ/(K²·mol of atoms).", "Measured on NbSe2 (trigonal prismatic polymorph): band gap 0 eV (a metal, no gap).", "Measured on NbSe2 (P63/mmc): band gap 0 eV (a metal, no gap).", "Measured on NbSe2 (2H, P63/mmc): band gap 0 eV (a metal, no gap).", "Measured on NbSe2 (hexagonal, P63/mmc): density 6.3 g/cm³ (298 K).", "Measured on NbSe2 (P63/mmc): density 6.25 g/cm³.", "Measured on NbSe2 (P63/mmc): density 6480 kg/m³, or 6.48 g/cm³.", "Measured on NbSe2 (P-6m2): volume 22.24 Å³/atom (diffraction).", "Measured on NbSe2 (P-6m2): volume 21.56 Å³/atom (diffraction)."], "notes_on_the_results": {"notes": ["The crystal's relaxation moved far from the starting structure.", "The crystal's relaxation began in space group C222_1 with 12 atoms in the primitive cell, and didn't keep that symmetry, though it ended within 0.03 Å of some that it had lacked.", "Through its 6 Se, each Nb shares edges with 6 Nb.", "The strongest bonds, judged by their lengths, form layers, and the shortest contact between those is Se–Se at 3.67 Å.", "Another structure of this formula, a measured one (COD 1539310) in space group P6_3/mmc, is level with the crystal, and has nearly the same volume.", "The magnetic order is undecided, since the lowest states are too close to rank with confidence."]}, "run_times": {"relaxation_and_ground_state": ["The learned potential PET-MAD, first guess at the structure, which DFT may not use (12 atoms): 13 s on 4 vCPUs (AMD EPYC).", "r²SCAN+rVV10 single point, 2 runs (12 atoms): 12 s (128 k-points, light settings) and 19 s (49 k-points, spin-polarised) on 4 vCPUs (AMD EPYC).", "r²SCAN+rVV10 single point, 20 runs (spin-polarised): from 13 s (12 atoms, 128 k-points, light settings) to 70 s (12 atoms, 320 k-points) on 16 vCPUs (AMD EPYC), summing to 8.9 min.", "r²SCAN+rVV10 relaxation, 13 runs (12 atoms): from 22 s (144 k-points, 7 steps) to 1.9 min (144 k-points, spin-polarised, 7 steps) on 16 vCPUs, summing to 13 min.", "r²SCAN+rVV10 single point with band energies, 3 runs (12 atoms, 320 k-points, spin-polarised): from 40 s (bands at 21 k-points) to 96 s (bands at 275 k-points) on 16 vCPUs (AMD EPYC), summing to 3.4 min.", "Together these used 6.8 vCPU-hours."]}}